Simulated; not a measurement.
{"formula": "Ca3Au3Ga8", "space_group": "C2/m", "property": "orbital make-up of the electronic states", "method": {"name": "r²SCAN, with Löwdin's projections of the states", "program": "our DFT code", "known_error": "In our tests on 61 crystals, our DFT code and VASP agreed within 0.05 eV on a centre and 1 point on a share nine times in ten, but another choice of orbitals often changes a share by 10 to 60% of itself, and typically moves a centre by 0.1 eV, or by 0.3 for an early metal's d and 0.7 for a metal's p."}, "notes": ["Our DFT code projects the states on free atoms' orbitals, made orthogonal by Löwdin's method, and our own script averages over energy, so counts and shares are approximate.", "A shell's centre is the mean energy of the middle 80% of its filled states, over all its element's atoms, and its marks are the means around their 10% and 90% points. Its count includes its share of the bonds, so a formally empty shell has one too.", "Energies are from the Fermi level, and states are counted down to −12 eV, or −17 for Ga 4s and Ga 4p. A shell may have gaps between its marks, so its centre is a mean and needn't be a level. Weight in a distant band can pull a mark far out, and the centre too.", "Densities of states are of both spins, and are converged to about 5%, except beside narrow peaks and in dips. Those at the Fermi level are averaged over about 0.1 eV, so beside a steep edge they take in its tail.", "The rest of the states lies in shells that aren't named, such as most elements' outer s, or in no orbital, as between the atoms. Most metals' empty p shells aren't projected on, so their neighbours' counts and shares take in part of that weight.", "The empty d shell of Ca is projected on for the shares, and not for the counts.", "The d shell of Ca is wide enough to take in part of the neighbours' states, so its weight at the Fermi level can be too high.", "These states are calculated without spin–orbit coupling, which would split Au 5d."], "values": {"filled_shells": {"Au 5d": {"electrons_per_atom": 9.6, "centre_eV": -5.31, "lower_mark_eV": -6.4, "upper_mark_eV": -4.0}, "Ga 4s": {"electrons_per_atom": 1.2, "centre_eV": -6.46, "lower_mark_eV": -9.8, "upper_mark_eV": -1.8}, "Ga 4p": {"electrons_per_atom": 2.4, "centre_eV": -3.43, "lower_mark_eV": -8.0, "upper_mark_eV": -0.6}}, "states_at_the_fermi_level_per_eV_per_atom": 0.27, "mean_states_per_eV_per_atom_in_ranges_from_the_fermi_level": {"−1.5 to 0 eV": 0.36, "−0.3 to 0 eV": 0.29, "0 to 0.3 eV": 0.27, "0 to 1.5 eV": 0.32}, "shares_at_the_fermi_level_percent": {"Ga 4p": 53, "Ca 3d": 20, "Ga 4s": 12, "Au 5d": 6, "the rest": 9}, "states_at_the_fermi_level_per_eV_per_atom_of_its_element": {"Ca 3d": 0.25, "Au 5d": 0.08, "Ga 4s": 0.055, "Ga 4p": 0.25}}, "structure": {"cell": {"a": 15.949, "b": 4.354, "c": 9.693, "beta": 126.53}, "sites": [["Ca", "2a", 0, 0, 0], ["Ca", "4i", 0.2965, 0, 0.2926], ["Au", "2c", 0, 0, 0.5], ["Au", "4i", 0.3499, 0, 0.9872], ["Ga", "4i", 0.1456, 0, 0.864], ["Ga", "4i", 0.1465, 0, 0.4284], ["Ga", "4i", 0.3404, 0, 0.7107], ["Ga", "4i", 0.497, 0, 0.6834]], "relaxed_in": "r²SCAN", "starting_structure": "a calculated one from the Alexandria database"}, "ground_state": {"method": "r²SCAN", "program": "our DFT code", "energy_above_hull_meV_per_atom": 44, "magnetic_order": "none"}, "notes_on_the_results": {"notes": ["Within 1.5 eV of the Fermi level the density of states, per eV and atom and averaged over about 0.1 eV, is highest (0.42) at −0.70 eV. Within 1.5 eV of the Fermi level it is lowest (0.27) at the Fermi level."]}, "run_times": {"this_property": ["Our DFT code, r²SCAN single point with density of states, 2 runs (14 atoms, 9×9×9 k-mesh, 17×17×17 k-mesh for the density of states): 3.8 to 4.2 min each on 16 vCPUs (AMD EPYC).", "Of these, the runs added for the analysis of the shells (methods run: r²SCAN) used 61 vCPU-minutes.", "Of these, the runs added for the analysis of the Fermi level (methods run: r²SCAN) used 67 vCPU-minutes.", "A calculation may also rest on runs that weren't added for it."]}}